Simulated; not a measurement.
{"formula": "Y2Ga3Ge", "space_group": "Pmm2", "property": "optical response and colour of a metal", "method": {"name": "r²SCAN", "program": "dft", "known_error": "In our tests on 21 metals, its reflectance near 633 nm missed the measured one by 4 percentage points in the median, but by 19 to 28 in copper, TiN and AuAl₂, and in an earlier test by 38 in VN."}, "notes": ["The spectrum is that of independent particles, without local fields or spin–orbit coupling. The free electrons' damping isn't calculated, but taken as 0.1 eV. The transitions between bands are smeared by 0.1 eV, and their lifetimes, which would smooth peaks and dips, are left out.", "A reflectance is a flat surface's at normal incidence, and the colour is that of its mirror reflection in daylight. They and ε are means over polarisations. The film is free-standing and has that mean ε, and the sunlight is AM1.5G. The sphere is far smaller than the wavelength, and a value for a range is a mean over photon energy.", "The lowest plasmon is taken as the first energy at which ε₁ rises through zero with an ε₂ under 2, or under 5 if that zero is sharp. The strongest peak of energy loss can lie far higher. Over 8 eV ε₁ often grazes zero, so the plasmon can be many eV wide, and another zero could have counted. Its energy hasn't been tested against measurement."], "structure": {"cell": {"a": 4.111, "b": 4.164, "c": 7.204}, "sites": [["Y", "1a", 0, 0, 0], ["Y", "1b", 0, 0.5, 0.4944], ["Ga", "1c", 0.5, 0, 0.3353], ["Ga", "1c", 0.5, 0, 0.6672], ["Ga", "1d", 0.5, 0.5, 0.8262], ["Ge", "1d", 0.5, 0.5, 0.1613]], "relaxed_in": "r²SCAN", "starting_structure": "a calculated one, made by putting other elements into a structure from the Materials Project or the Crystallography Open Database and relaxing it with the learned potential PET-OMat"}, "values": {"unscreened_plasma_energy_of_free_electrons_eV": 4.12, "least_unscreened_plasma_energy_over_polarisations_eV": 3.66, "polarisation_of_plasmon_and_onset": "along b", "lowest_plasmon_eV": 14.55, "interband_onset_eV": null, "reflectance_percent": {"450 nm": 50, "550 nm": 58, "633 nm": 60, "650 nm": 60}, "permittivity_at_633_nm": {"ε1": 3.5, "ε2": 32}, "interband_ε2": {"0.5 eV": 11, "0.75 eV": 5.5, "1 eV": 7.5, "1.25 eV": 13, "1.5 eV": 22, "2 eV": 31, "3 eV": 13, "5 eV": 9.6}, "colour_CIELAB": {"L*": 81, "a*": -1, "b*": 8, "C*": 8}, "sunlight_absorbed_by_an_opaque_piece_percent": 46, "daylight_through_a_10_nm_film_percent": 18, "width_of_hyperbolic_range_eV": 0.0, "absorption_of_a_small_sphere_in_water_um2_per_um3": {"400 to 700 nm": 14, "700 to 1350 nm": 3.4}, "mean_interband_ε2_from_800_to_2500_nm": 11}, "ground_state": {"method": "r²SCAN", "program": "dft", "energy_above_hull_meV_per_atom": 0, "magnetic_order": "none"}, "notes_on_the_results": {"notes": ["The free electrons' plasma energy is 4.12 eV (3.7 along a, 4.5 along b and 4.2 along c). The plasmon is given for light polarised along b, where the crystal conducts best. That polarisation's ε₁ first rises through zero at 0.85 eV, but with an ε₂ of 11 that is too damped to count as a plasmon. The lowest zero that is sharp, or has little loss, is the plasmon at 14.55 eV. By axis, the lowest plasmons are: 0.82 eV along a, none under 8 eV (a zero at 0.85 eV is too damped) along b and none under 8 eV (a zero at 0.91 eV is too damped) along c.", "Up to 8 eV, the mean ε₂ of the transitions between bands has local peaks of 34 at 1.8 eV and 16 at 3.6 eV. For light polarised along b, the ε₂ of the transitions between bands is already over 1 at 0.3 eV, the lowest energy that is looked at, so no onset is given. A clear window, in which it stays under 1 just above the plasmon, is looked for only where the plasmon lies under 5 eV.", "At 633 nm, by axis, ε is −1.0 + 26i along a, 2.2 + 33i along b and 9.3 + 38i along c.", "Between 0.5 and 5 eV, a small sphere of it in water absorbs with its most prominent peak at 0.79 eV, where its cross-section for each volume is 10 μm² per μm³ and ε is −2.5 + 4.5i for the polarisation that absorbs most. By 5 eV that cross-section has risen further, to 53. The sphere's plasmon needs ε₁ near −3.5 and a small ε₂.", "From 5.68 eV to 6.63 eV, ε₁ is negative for one polarisation and positive for another, and that is the widest of several such stretches. But to count as hyperbolic it has to be larger in size than ε₂ in both, and no such range is 0.05 eV wide. Within that stretch it comes nearest at 6.24 eV, where ε is 0.67 + 7.3i along a, −4.8 + 6.3i along b and −4.7 + 6.4i along c."]}, "run_times": {"this_property": ["r²SCAN single point with independent-particle optics (6 atoms, 486 k-points, 84 bands, k·p interpolation between the k-points): 76 s on 4 vCPUs (AMD EPYC)."]}}